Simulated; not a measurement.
{"formula": "Sr5Ca3CoFe7O24", "space_group": "Cm", "property": "band gap", "method": {"name": "HSE06, without phonons or spin–orbit coupling", "program": "dft", "known_error": "In our tests HSE06 and r²SCAN disagreed on which magnets are half-metals, as on Co₂MnSi and Co₂FeSi, and we have no test of one spin's gap against measurement."}, "notes": ["HSE06 exaggerates a metal's splitting of the spins, and can make a half-metal of one that really has no such gap, or no moments.", "The calculation keeps the crystal's symmetry, so it could miss a gap that needs orbitals or charges to order, or atoms to pair.", "The remaining notes are on the crystal's structure and ground state.", "r²SCAN+U can choose the wrong magnetic order, or give one to a crystal that really has none."], "caution": "The crystal's structure or ground state is in some doubt; see the notes after the results.", "structure": {"cell": {"a": 10.838, "b": 10.791, "c": 7.624, "beta": 89.94}, "sites": [["Sr", "2a", 0, 0, 0], ["Sr", "2a", 0.0009, 0, 0.4994], ["Sr", "2a", 0.4988, 0, 1.0011], ["Sr", "4b", 0.2516, 0.2489, 0], ["Ca", "2a", 0.5015, 0, 0.501], ["Ca", "4b", 0.2503, 0.2493, 0.4996], ["Co", "2a", 0.2516, 0, 0.2531], ["Fe", "2a", 0.2523, 0, 0.7473], ["Fe", "2a", 0.7499, 0, 0.2529], ["Fe", "2a", 0.7501, 0, 0.747], ["Fe", "4b", 0.5002, 0.249, 0.253], ["Fe", "4b", 0.5005, 0.2492, 0.7471], ["O", "2a", 0.2326, 0, -0.0063], ["O", "2a", 0.2775, 0, 0.5052], ["O", "2a", 0.7687, 0, 0.499], ["O", "2a", 0.7327, 0, 1.0011], ["O", "4b", 0.1244, 0.3755, 0.2788], ["O", "4b", 0.1252, 0.3753, 0.7214], ["O", "4b", 0.1288, 0.1282, 0.7234], ["O", "4b", 0.1286, 0.1289, 0.2758], ["O", "4b", 0.376, 0.1255, 0.233], ["O", "4b", 0.3756, 0.3749, 0.7651], ["O", "4b", 0.3756, 0.3747, 0.2349], ["O", "4b", 0.3769, 0.1247, 0.7677], ["O", "4b", 0.4742, 0.2472, 0.4999], ["O", "4b", 0.5181, 0.25, 0.0003]], "relaxed_in": "r²SCAN+U (U = 2.3 eV on Co and 2.5 eV on Fe)", "starting_structure": "a calculated one from the Materials Project"}, "values": {"band_gap_eV": 0.0, "gap_of_one_spin_eV": 1.6, "sizes_of_the_largest_moments_within_atomic_spheres_μB": {"Fe": 3.54, "Co": 2.91, "O": 0.11}}, "ground_state": {"method": "r²SCAN+U", "program": "dft", "energy_above_hull_meV_per_atom": 30, "band_gap_eV": 0.0, "magnetic_order": "ferromagnetic", "kind_of_order_is_decided_in_this_method": false}, "notes_on_the_results": {"notes": ["It is a half-metal in HSE06: the minority spin has a gap of 1.60 eV, with the Fermi level about 0.9 eV above the gap's lower edge.", "In r²SCAN+U it is a half-metal too.", "The remaining notes are on the crystal's structure and ground state.", "The crystal comes out as a metal with its U, which suits insulators: a U favours moments, and an order of charges or orbitals that would open a gap can be missed."]}, "run_times": {"this_property": ["HSE06 single point with band energies, 2 runs (40 atoms, 32 k-points, bands at 5 k-points, spin-polarised): 21 to 33 min each on 32 vCPUs (Intel Xeon).", "PBEsol+U single point, 6 runs (40 atoms, 8 k-points, spin-polarised): 36 s to 2.2 min each on 4 vCPUs (Intel Xeon), summing to 10 min.", "PBEsol+U search for the lowest filling of the orbitals (40 atoms, 8 k-points, spin-polarised, light settings): 11 min on 16 vCPUs (Intel Xeon).", "Together these used 33 vCPU-hours."]}}